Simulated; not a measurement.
{"formula": "BaSr6Mg", "space_group": "Amm2", "property": "orbital make-up of the electronic states", "method": {"name": "r²SCAN, with Löwdin's projections of the states", "program": "our DFT code", "known_error": "In our tests on 61 crystals, our DFT code and VASP agreed within 0.05 eV on a centre and 1 point on a share nine times in ten, but another choice of orbitals often changes a share by 10 to 60% of itself, and typically moves a centre by 0.1 eV, or by 0.3 for an early metal's d and 0.7 for a metal's p."}, "notes": ["Our DFT code projects the states on free atoms' orbitals, made orthogonal by Löwdin's method, and our own script averages over energy, so counts and shares are approximate.", "A shell's centre is the mean energy of the middle 80% of its filled states, over all its element's atoms, and its marks are the means around their 10% and 90% points. Its count includes its share of the bonds, so a formally empty shell has one too.", "Energies are from the Fermi level, and states are counted down to −17 eV. A shell may have gaps between its marks, so its centre is a mean and needn't be a level. Weight in a distant band can pull a mark far out, and the centre too.", "Densities of states are of both spins, and are converged to about 5%, except beside narrow peaks and in dips. Those at the Fermi level are averaged over about 0.1 eV, so beside a steep edge they take in its tail.", "The rest of the states lies in shells that aren't named, such as most elements' outer s, or in no orbital, as between the atoms. Most metals' empty p shells aren't projected on, so their neighbours' counts and shares take in part of that weight.", "The empty d shells of Ba and Sr are projected on for the shares, and not for the counts.", "The d shells of Ba and Sr are wide enough to take in part of the neighbours' states, so their weight at the Fermi level can be too high.", "These states are calculated without spin–orbit coupling, which would split Ba 5p."], "caution": "The crystal's structure or ground state is in some doubt; see the notes after the results.", "structure": {"cell": {"a": 4.497, "b": 13.54, "c": 13.807}, "sites": [["Ba", "2a", 0, 0, 0], ["Sr", "2a", 0, 0, 0.4554], ["Sr", "2b", 0.5, 0, 0.7222], ["Sr", "4d", 0, 0.2235, 0.2044], ["Sr", "4e", 0.5, 0.2455, 0.45], ["Mg", "2b", 0.5, 0, 0.2442]], "relaxed_in": "r²SCAN", "starting_structure": "a calculated one from the Alexandria database"}, "values": {"filled_shells": {"Ba 5p": {"electrons_per_atom": 6.0, "centre_eV": -14.57, "lower_mark_eV": -14.6, "upper_mark_eV": -14.5}}, "states_at_the_fermi_level_per_eV_per_atom": 0.74, "mean_states_per_eV_per_atom_in_ranges_from_the_fermi_level": {"−1.5 to 0 eV": 0.83, "−0.3 to 0 eV": 0.94, "0 to 0.3 eV": 0.91, "0 to 1.5 eV": 1.36}, "shares_at_the_fermi_level_percent": {"Sr 4d": 63, "Ba 5d": 16, "the rest": 21}, "states_at_the_fermi_level_per_eV_per_atom_of_its_element": {"Ba 5d": 0.91, "Sr 4d": 0.62}}, "ground_state": {"method": "r²SCAN", "program": "our DFT code", "energy_above_hull_meV_per_atom": 34, "magnetic_order": "ferrimagnetic"}, "notes_on_the_results": {"notes": ["Within 1.5 eV of the Fermi level the density of states, per eV and atom and averaged over about 0.1 eV, is highest (1.61) at +0.90 eV. Within 1.5 eV of the Fermi level it is lowest (0.56) at the lower end of that range.", "The remaining notes are on the crystal's structure and ground state.", "DFT often gives a metal weak moments that the real one lacks, so this one's may not be real."]}, "run_times": {"this_property": ["Our DFT code, r²SCAN single point with density of states, 8 runs (8 atoms, 735-point k-mesh for the density of states, spin-polarised): from 4.8 min (128 k-points) to 16 min (432 k-points) on 16 vCPUs (AMD EPYC), summing to 80 min.", "Of these, the runs added for the analysis of the shells (methods run: r²SCAN) used 10 vCPU-hours.", "Of these, the runs added for the analysis of the Fermi level (methods run: r²SCAN) used 11 vCPU-hours.", "A calculation may also rest on runs that weren't added for it."]}}